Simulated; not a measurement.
{"formula": "PbSnTe2", "space_group": "R-3m", "property": "Bader charges", "method": {"name": "r²SCAN+rVV10, with Bader's analysis of the density", "program": "our DFT code", "known_error": "In our tests on over 100 crystals, our DFT code's and VASP's mean charges of an element differed by 0.01 e in the median, and by about 0.3 e at most, in perchlorates, where our DFT code's match a calculation with all the electrons."}, "notes": ["A Bader charge is not an oxidation state: in a salt it's usually smaller, and in an alloy it also counts how the atoms share the space.", "Our own script averages the atoms' charges, and gives any maximum of the density on a bond between two like atoms of a non-metal or metalloid to those atoms.", "The values leave out spin–orbit coupling.", "The remaining notes are on the crystal's structure and ground state.", "Without spin–orbit coupling, the gap in r²SCAN+rVV10 of a compound of Pb, Bi or Po can be far wider than the real one, as it is in PbTe and Bi₂Te₃.", "With spin–orbit coupling a gap in r²SCAN+rVV10 is usually too narrow, so it needn't be nearer the real one than the gap without."], "values": {"mean_charges_e": {"Pb": 0.73, "Sn": 0.73, "Te": -0.73}, "mean_basin_volumes_Å3": {"Pb": 27.8, "Sn": 25.8, "Te": 39.1}}, "structure": {"cell": {"a": 4.534, "c": 22.218}, "sites": [["Pb", "3a", 0, 0, 0], ["Sn", "3b", 0, 0, 0.5], ["Te", "6c", 0, 0, 0.2473]], "relaxed_in": "r²SCAN+rVV10", "starting_structure": "a calculated one from the Materials Project"}, "ground_state": {"method": "r²SCAN+rVV10", "program": "our DFT code", "energy_above_hull_meV_per_atom": 5, "magnetic_order": "none"}, "run_times": {"this_property": ["Our DFT code, r²SCAN+rVV10 single point with Bader charges (4 atoms, 256 k-points): 6 s on 4 vCPUs (AMD EPYC)."]}}